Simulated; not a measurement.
{"formula": "Rb2La2US6", "space_group": "C2/m", "property": "effective masses", "method": {"name": "r²SCAN+rVV10 without spin–orbit coupling or phonons, as the bare bands' conductivity masses, averaged over each edge's carriers at 300 K", "program": "The DFT code and BoltzTraP2 26.3.1"}, "notes": ["A carrier's mass is the harmonic mean over directions.", "The distance to the next band is the least at one k-point, among the states within 0.1 eV of the edge.", "The masses are averaged over magnetic domains.", "The moments are held in their order, which a real crystal may have lost at 300 K. Another order, even of nearly the same energy, can halve or double a heavy mass.", "Values are capped at 50 mₑ. A heavier mass is only rough, and the interpolation's noise can make it far too light.", "In reality an actinide's 5f bands are much changed by spin–orbit coupling and by correlation, which are left out, so the figures for any edge that is made of them are only a rough guide.", "The remaining notes are on the crystal's structure and ground state.", "A partly filled 5f shell has several states in r²SCAN, and a calculation can end in one that is up to 0.1 eV per atom above the lowest, with another gap and another ranking of the magnetic orders.", "The ground state's moments on uranium are the spins alone, without the orbital moments that spin–orbit coupling brings. The real moments on uranium, and their order, may be quite different, or they may vanish.", "r²SCAN puts the filled 5f levels of uranium too high and the empty ones too low, so the real gap may be much wider than r²SCAN's.", "With spin–orbit coupling a gap in r²SCAN+rVV10 is usually too narrow, so it needn't be nearer the real one than the gap without.", "r²SCAN+rVV10 can choose the wrong magnetic order, or give one to a crystal that really has none."], "caution": "Some of these results are doubtful; see the notes after them.", "values": {"electron_mass_mₑ": "over 50", "electron_masses_by_direction_mₑ": {"at 8° from a": 36, "along b": "over 50", "at 8° from the normal to the ab plane": "over 50"}, "electron_density_of_states_mass_mₑ": 14, "effective_density_of_conduction_states_at_300_K_per_cm3": 1.3e+21, "distance_to_the_next_conduction_band_of_its_spin_eV": 0.2, "hole_mass_mₑ": "over 50", "hole_masses_by_direction_mₑ": {"along b": "over 50", "at 12° from a": "over 50", "at 12° from the normal to the ab plane": "over 50"}, "hole_density_of_states_mass_mₑ": 21, "effective_density_of_valence_states_at_300_K_per_cm3": 2.4e+21, "distance_to_the_next_valence_band_of_its_spin_eV": 0.01}, "structure": {"cell": {"a": 7.316, "b": 12.582, "c": 8.055, "beta": 107.8}, "sites": [["Rb", "4g", 0, 0.1702, 0], ["La", "4h", 0, 0.3342, 0.5], ["U", "2c", 0, 0, 0.5], ["S", "4i", 0.247, 0, 0.3086], ["S", "8j", 0.2218, 0.1602, 0.6915]], "relaxed_in": "r²SCAN+rVV10", "starting_structure": "a calculated one from the Alexandria database"}, "ground_state": {"method": "r²SCAN+rVV10", "program": "dft", "energy_above_hull_meV_per_atom": 46, "magnetic_order": "antiferromagnetic"}, "notes_on_the_results": {"notes": ["Electrons: 35.9 mₑ at 8° from a, 55 along b and 95 at 8° from the normal to the ab plane, with a harmonic mean of 53. Their density-of-states mass, with all bands and valleys, is 13.9 mₑ. At the edge's own wavevector, the next band of its spin lies 0.24 eV higher. Among the states within 0.1 eV of the edge, that vertical distance falls to about 0.20 eV.", "Holes: 87 mₑ along b, 170 at 12° from a and 300 at 12° from the normal to the ab plane, with a harmonic mean of 140. Their density-of-states mass, with all bands and valleys, is 20.7 mₑ. At the edge's own wavevector, the next band of its spin lies 0.04 eV lower. Among the states within 0.1 eV of the edge, that vertical distance falls to about 0.01 eV.", "The gap of these bands, 0.97 eV, is well under HSE06's, 2.73, so their edges may be other states than the real ones, or have other shapes.", "The magnetic cell is twice as large as the crystal's primitive cell. That folds the bands, so the next band can be the same one, brought from another wavevector.", "The remaining notes are on the crystal's structure and ground state.", "In its magnetic order, a distortion strains the crystal by up to 0.2%, which is averaged out in the structure that is given."], "on_the_method": {"known_error": "We have no test on magnets or on bands as narrow as its electrons' and holes', whose masses depend strongly on the functional, and whose real carriers often hop as small polarons."}}, "run_times": {"this_property": ["r²SCAN+rVV10 single point with band energies, 4 runs (22 atoms, 72 k-points, spin-polarised): from 2.0 min (bands at 46 k-points) to 5.5 min (bands at 320 k-points) on 16 vCPUs (Intel Xeon), summing to 14 min.", "BoltzTraP2, band interpolation and Boltzmann transport (22 atoms, 10 bands, 106 irreducible k-points): 4 s on 4 vCPUs (Intel Xeon).", "Together these used 3.8 vCPU-hours."]}}